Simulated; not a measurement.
{"formula": "HfFe4Ir", "space_group": "F-43m", "property": "electric field gradients and quadrupole couplings", "method": {"name": "r²SCAN", "program": "dft", "known_error": "In our tests on 74 crystals, none a known magnet or with a U, 83 quadrupole couplings lay typically 10% from the measured ones, but small ones can be far off, and in four salts with nearly degenerate d orbitals Fe's Mössbauer splittings were mostly 1.6 to 3 times too large."}, "notes": ["The gradients are for atoms at rest. Vzz is the tensor's principal value of largest size.", "Spin–orbit coupling is left out, which can move the gradients at and beside Hf and Ir. In our tests it moved some heavy elements' by next to nothing, and Bi's in Bi₂Se₃ by over half.", "The gradients are those of the magnetic state, whose order, uneven filling of the orbitals or slight distortion can give a site a gradient or an asymmetry that the structure's symmetry forbids. Where it makes a site's atoms differ, the largest is given.", "The remaining notes are on the crystal's structure and ground state.", "r²SCAN puts the magnetic metals Cr, Fe and Co too low in energy beside many of their compounds, so one that has been made can seem unstable, most of all where that element is among its competing phases.", "The magnetic orders were compared without spin–orbit coupling, which is strong on Ir, and can change which is lowest.", "r²SCAN can give a metal moments that are too large, or that the real one lacks, and can choose the wrong order."], "structure": {"cell": {"a": 6.864}, "sites": [["Hf", "4a", 0, 0, 0], ["Fe", "16e", 0.6245, 0.6245, 0.6245], ["Ir", "4c", 0.25, 0.25, 0.25]], "relaxed_in": "r²SCAN", "starting_structure": "a calculated one from the Alexandria database"}, "values": {"sites": {"Hf": {"Vzz_1e21_V_per_m2": 0.0}, "Fe": {"Vzz_1e21_V_per_m2": -5.95, "asymmetry": 0.0, "Vzz_axis": "along ⟨111⟩"}, "Ir": {"Vzz_1e21_V_per_m2": 0.0}}}, "ground_state": {"method": "r²SCAN", "program": "dft", "energy_above_hull_meV_per_atom": 95, "magnetic_order": "ferromagnetic"}, "notes_on_the_results": {"notes": ["Among the atoms of Fe, Vzz lies along 4 different directions.", "By Löwdin's projections, Fe's d orbitals hold 6.74 electrons, and dxy + dx²−y² − (dxz + dyz)/2 − dz² is −0.12, with z along the axis of Vzz. These counts move charge from anions to cations, so they compare only between sites with like neighbours, and to about 0.03 electron. A positive imbalance makes Vzz more positive, but uneven p orbitals, which aren't counted, often outweigh it."]}, "run_times": {"this_property": ["r²SCAN single point with electric field gradients (6 atoms, 17×17×17 k-mesh, spin-polarised): 34 s on 16 vCPUs (AMD EPYC).", "r²SCAN single point with electric field gradients (6 atoms, 13×13×13 k-mesh, spin-polarised): 74 s on 4 vCPUs (Intel Xeon).", "r²SCAN single point (6 atoms, 10×10×10 k-mesh, spin-polarised): 51 s on 4 vCPUs (Intel Xeon).", "Together these used 17 vCPU-minutes."]}}